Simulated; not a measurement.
{"formula": "MnTaO4", "space_group": "C2/m", "property": "magnetic ground state among collinear orders", "method": {"name": "r²SCAN+U (U = 1.7 eV on Mn)", "program": "dft", "known_error": "On oxides and halides with a U in our tests, it told rightly whether a magnet has a net moment or is an antiferromagnet in 158 of 184, missed measured ordered moments by 0.3 μB on average, and gave an order to 10 of 11 that really have none. Its competing phases and elements may have used any of our builds. Put on one zero, their energies agreed within 0.13 meV per atom in nine of ten, but about one magnetic run in fifty ended in another state."}, "notes": ["The moments are spins alone, and a site's is that within a sphere whose radius is about 0.4 of its atom's shortest bond.", "A label such as O3 counts that element's sites, in the structure's order.", "The values with spin–orbit coupling rest on a further run, with no atom moved and the spins started along c. All the others leave it out.", "In our tests on oxides, the gap in r²SCAN with a U missed measured ones by 0.5 eV on average, and was about as often too wide as too narrow."], "caution": "Some of these results are doubtful; see the notes after them.", "values": {"magnetic_order": "antiferromagnetic", "kind_of_order_is_decided_in_this_method": true, "net_moment_μB_per_formula_unit": 0.0, "site_moments_μB": {"Mn": [3.25, -3.25], "O3": [0.05, -0.05]}, "with_spin_orbit": {"sizes_of_spin_moments_μB": {"Mn": 3.25}}, "without_it_on_the_same_k_points": {"sizes_of_spin_moments_μB": {"Mn": 3.25}}, "list_of_orders": [{"order": "the ground state's order (spins opposed in all of the Mn–Mn pairs at 2.99 Å, none at 3.83 Å, all at 5.17 Å, all at 5.45 Å and all at 6.33 Å)", "energy_meV_per_magnetic_atom": -24}, {"order": "spins opposed in all of the Mn–Mn pairs at 2.99 Å, none at 3.83 Å, none at 5.17 Å, all at 5.45 Å and none at 6.33 Å", "energy_meV_per_magnetic_atom": -23}, {"order": "spins opposed in all of the Mn–Mn pairs at 2.99 Å, none at 3.83 Å, all at 5.17 Å, none at 5.45 Å and none at 6.33 Å", "energy_meV_per_magnetic_atom": -22}, {"order": "spins opposed in all of the Mn–Mn pairs at 2.99 Å, none at 3.83 Å, none at 5.17 Å, none at 5.45 Å and all at 6.33 Å", "energy_meV_per_magnetic_atom": -21}, {"order": "spins opposed in half of the Mn–Mn pairs at 2.99 Å, all at 3.83 Å, half at 5.17 Å, all at 5.45 Å and all at 6.33 Å", "energy_meV_per_magnetic_atom": -13.1}, {"order": "parallel spins", "energy_meV_per_magnetic_atom": 0}]}, "structure": {"cell": {"a": 13.091, "b": 3.828, "c": 6.505, "beta": 109.33}, "sites": [["Mn", "4i", 0.1972, 0, 0.3207], ["Ta", "4i", 0.1019, 0, 0.7234], ["O", "4i", 0.05, 0, 0.3623], ["O", "4i", 0.144, 0, 0.0217], ["O", "4i", 0.251, 0, 0.6372], ["O", "4i", 0.371, 0, 0.3021]], "relaxed_in": "r²SCAN+U (U = 1.7 eV on Mn)", "starting_structure": "a calculated one from the Alexandria database"}, "ground_state": {"method": "r²SCAN+U", "program": "dft", "energy_above_hull_meV_per_atom": 23}, "notes_on_the_results": {"notes": ["By their coarse meshes of k-points, the list's energies can be several meV off.", "The crystal lies 23 meV per atom above another structure of this formula, one from the Materials Project in space group P-1.", "Spins are opposed in all of the Mn–Mn pairs at 2.98 Å and in none at 3.83 Å. The spins form alternating (001) layers, 2.2 to 3.9 Å apart. The pairs that O bridges at over 140° are Mn–O–Mn at 3.83 Å (143°), all parallel.", "This is the lowest state found from 12 collinear starts. The list's distances and energies, per Mn, are from rougher runs with fewer k-points, on the structure relaxed from parallel spins. With the two compared states relaxed and with the full k-points, this state lies 24 meV per Mn below parallel spins. The list leaves out further states, from −12.2 up.", "The electrons with a U may settle in several states, and this is the lowest that a search found in this cell."]}}